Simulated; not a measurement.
{"material": "amorphous Ge₂Ta₂O₉ on GaN", "family": "amorphous insulators on GaN and silicon carbide", "design": {"channel": "GaN", "host": "Ge", "guest": "Ta", "share": 0.5, "nitrogen": 0}, "what": "one periodic stack of amorphous Ge₂Ta₂O₉ and GaN(0001), with two interfaces", "formula": "Ga120Ta16Ge16H18N120O81", "method": "Quenched from the melt with the learned potential PET-MAD, and partly relaxed in r²SCAN with the channel's inner planes held. The barriers use this stack's line-up, HSE06 edges for the channel, and dielectric-dependent PBE0 edges for the vibrating glass. The channel is two mirrored halves, whose backs are capped with hydrogen and face each other across a gap.", "check_against_measurements": {"summary": "Barriers for holes were compared with 18 photoemission values from three groups, mostly of simple oxides on GaN. A change of insulator within one group's values was 0.63 eV off, against 1.03 eV for predicting no change, but among the metal oxides alone it was hardly better than predicting no change. Barriers for electrons failed the same check (1.6 eV off, no better than no change), and oxynitrides, the interface's own dipole and the other properties are unchecked.", "properties": {"barrier for holes": {"bar": "missed, with an error in a change of 0.63 eV, where 0.5 was allowed and predicting no change gives 1.03", "least_change_taken_as_resolved": "0.65 eV"}}, "failed": {"barrier for electrons": "an error in a change of 1.63 eV, against a bar of 0.50 and 1.60 for predicting no change"}}, "known_limit": "Against 12 measured cases on GaN and SiC, ten of this method's conduction edges were within about 0.8 eV, as often high as low. MgO's was about 3 eV too low, and that of an oxide of Al and Ti 1.5 eV too high. So a change in the barrier for electrons between insulators was no better than predicting none.", "caveats": ["By our own rule, a cell is partly crystallised if its cations' strongest Bragg peak is over half a perfect crystal's. Glassy ones have 0.15 to 0.4 of it, and some lie between.", "The hybrid's gaps of these glasses can miss those of real films by about 2 eV either way. Silica's is 9.9 eV against a measured 8.9 (Afanas'ev and Stesmans, 2000), and MgO's barriers on GaN are 2.3 eV for holes and 0.1 for electrons, against a measured 1.2 and 2.8 (Supardan and colleagues, 2019)."], "against_photoemission": "This very pair wasn't compared. In the check's Ta₂O₅ on GaN, the insulator's conduction edge over the channel's valence edge is 0.78 eV above one group's measured value, and the barrier for holes is 0.44 eV above one group's measured value. This design may miss by another amount.", "quench_ps": 13.8, "partly_crystallised": false, "strongest_bragg_peak_of_the_cations": 0.251, "barriers_ev": {"electrons": 1.035, "holes": 2.269}, "r2scan_gap_at_one_k_point_ev": 2.221, "largest_force_left_ev_angstrom": 0.085, "structure_from_learned_potential": {"lattice_angstrom": [[9.567, 5.524, 0.0], [-9.567, 5.524, 0.0], [0.0, 0.0, 46.949]], "sites_fractional": [["Ga", 0.9988, 0.4976, 0.598], ["Ga", 0.1666, 0.8356, 0.5969], ["Ga", 0.999, 0.0022, 0.5978], ["Ga", 0.1676, 0.3336, 0.5949], ["Ga", 0.3364, 0.6702, 0.5971], ["Ga", 0.3369, 0.1685, 0.596], ["Ga", 0.5033, 0.5027, 0.5988], ["Ga", 0.6723, 0.8367, 0.5994], ["Ga", 0.5051, 0.0055, 0.5956], ["Ga", 0.6697, 0.3392, 0.5998], ["Ga", 0.8357, 0.6692, 0.5979], ["Ga", 0.8362, 0.1689, 0.5982], ["N", 0.1665, 0.6667, 0.5843], ["N", 0.3351, 0.0008, 0.5829], ["N", 0.1672, 0.1664, 0.583], ["N", 0.3359, 0.5028, 0.5847], ["N", 0.5059, 0.8365, 0.584], ["N", 0.5025, 0.3361, 0.5838], ["N", 0.6684, 0.671, 0.584], ["N", 0.8348, 0.0028, 0.5838], ["N", 0.6718, 0.1735, 0.5848], ["N", 0.8362, 0.5024, 0.5838], ["N", 0.0015, 0.8372, 0.5844], ["N", 0.001, 0.333, 0.5831], ["Ga", 0.1661, 0.6661, 0.5427], ["Ga", 0.3333, 0.0, 0.5419], ["Ga", 0.1663, 0.1659, 0.542], ["Ga", 0.3347, 0.5007, 0.5426], ["Ga", 0.5017, 0.8337, 0.5425], ["Ga", 0.5011, 0.3342, 0.5427], ["Ga", 0.6669, 0.6676, 0.5429], ["Ga", 0.8333, 0.0002, 0.5426], ["Ga", 0.6682, 0.1689, 0.5428], ["Ga", 0.8334, 0.5, 0.5428], ["Ga", 0.9997, 0.8336, 0.5426], ["Ga", 0.9995, 0.3331, 0.5421], ["N", 0.0, 0.5, 0.5287], ["N", 0.1667, 0.8333, 0.5287], ["N", 0.0, 0.0, 0.5287], ["N", 0.1667, 0.3333, 0.5287], ["N", 0.3333, 0.6667, 0.5287], ["N", 0.3333, 0.1667, 0.5287], ["N", 0.5, 0.5, 0.5287], ["N", 0.6667, 0.8333, 0.5287], ["N", 0.5, 0.0, 0.5287], ["N", 0.6667, 0.3333, 0.5287], ["N", 0.8333, 0.6667, 0.5287], ["N", 0.8333, 0.1667, 0.5287], ["Ga", 0.0, 0.5, 0.487], ["Ga", 0.1667, 0.8333, 0.487], ["Ga", 0.0, 0.0, 0.487], ["Ga", 0.1667, 0.3333, 0.487], ["Ga", 0.3333, 0.6667, 0.487], ["Ga", 0.3333, 0.1667, 0.487], ["Ga", 0.5, 0.5, 0.487], ["Ga", 0.6667, 0.8333, 0.487], ["Ga", 0.5, 0.0, 0.487], ["Ga", 0.6667, 0.3333, 0.487], ["Ga", 0.8333, 0.6667, 0.487], ["Ga", 0.8333, 0.1667, 0.487], ["N", 0.1667, 0.6667, 0.4733], ["N", 0.3333, 1.0, 0.4733], ["N", 0.1667, 0.1667, 0.4733], ["N", 0.3333, 0.5, 0.4733], ["N", 0.5, 0.8333, 0.4733], ["N", 0.5, 0.3333, 0.4733], ["N", 0.6667, 0.6667, 0.4733], ["N", 0.8333, 1.0, 0.4733], ["N", 0.6667, 0.1667, 0.4733], ["N", 0.8333, 0.5, 0.4733], ["N", 0.0, 0.8333, 0.4733], ["N", 1.0, 0.3333, 0.4733], ["Ga", 0.1667, 0.6667, 0.4317], ["Ga", 0.3333, 1.0, 0.4317], ["Ga", 0.1667, 0.1667, 0.4317], ["Ga", 0.3333, 0.5, 0.4317], ["Ga", 0.5, 0.8333, 0.4317], ["Ga", 0.5, 0.3333, 0.4317], ["Ga", 0.6667, 0.6667, 0.4317], ["Ga", 0.8333, 1.0, 0.4317], ["Ga", 0.6667, 0.1667, 0.4317], ["Ga", 0.8333, 0.5, 0.4317], ["Ga", 0.0, 0.8333, 0.4317], ["Ga", 1.0, 0.3333, 0.4317], ["N", 0.0, 0.5, 0.418], ["N", 0.1667, 0.8333, 0.418], ["N", 0.0, 0.0, 0.418], ["N", 0.1667, 0.3333, 0.418], ["N", 0.3333, 0.6667, 0.418], ["N", 0.3333, 0.1667, 0.418], ["N", 0.5, 0.5, 0.418], ["N", 0.6667, 0.8333, 0.418], ["N", 0.5, 0.0, 0.418], ["N", 0.6667, 0.3333, 0.418], ["N", 0.8333, 0.6667, 0.418], ["N", 0.8333, 0.1667, 0.418], ["Ga", 0.0, 0.5, 0.3763], ["Ga", 0.1667, 0.8333, 0.3763], ["Ga", 0.0, 0.0, 0.3763], ["Ga", 0.1667, 0.3333, 0.3763], ["Ga", 0.3333, 0.6667, 0.3763], ["Ga", 0.3333, 0.1667, 0.3763], ["Ga", 0.5, 0.5, 0.3763], ["Ga", 0.6667, 0.8333, 0.3763], ["Ga", 0.5, 0.0, 0.3763], ["Ga", 0.6667, 0.3333, 0.3763], ["Ga", 0.8333, 0.6667, 0.3763], ["Ga", 0.8333, 0.1667, 0.3763], ["N", 0.1667, 0.6667, 0.3627], ["N", 0.3333, 1.0, 0.3627], ["N", 0.1667, 0.1667, 0.3627], ["N", 0.3333, 0.5, 0.3627], ["N", 0.5, 0.8333, 0.3627], ["N", 0.5, 0.3333, 0.3627], ["N", 0.6667, 0.6667, 0.3627], ["N", 0.8333, 1.0, 0.3627], ["N", 0.6667, 0.1667, 0.3627], ["N", 0.8333, 0.5, 0.3627], ["N", 0.0, 0.8333, 0.3627], ["N", 1.0, 0.3333, 0.3627], ["H", 0.3333, 1.0, 0.341], ["H", 0.1667, 0.1667, 0.341], ["H", 0.3333, 0.5, 0.341], ["H", 0.5, 0.8333, 0.341], ["H", 0.6667, 0.6667, 0.341], ["H", 0.6667, 0.1667, 0.341], ["H", 0.8333, 0.5, 0.341], ["H", 0.0, 0.8333, 0.341], ["H", 1.0, 0.3333, 0.341], ["Ga", 0.9981, 0.4994, 1.0], ["Ga", 0.1631, 0.8352, 0.999], ["Ga", 0.996, 0.9993, 0.0011], ["Ga", 0.1607, 0.3299, 0.9977], ["Ga", 0.3349, 0.6751, 0.9969], ["Ga", 0.3286, 0.1669, 0.0024], ["Ga", 0.4986, 0.4991, 0.9999], ["Ga", 0.6681, 0.8353, 0.0013], ["Ga", 0.4985, 0.0033, 0.0003], ["Ga", 0.666, 0.335, 0.0047], ["Ga", 0.8286, 0.6646, 0.0007], ["Ga", 0.8317, 0.1674, 0.0001], ["N", 0.1656, 0.6686, 0.0122], ["N", 0.3289, 0.9982, 0.0142], ["N", 0.1623, 0.1664, 0.0142], ["N", 0.3293, 0.502, 0.0107], ["N", 0.5003, 0.8368, 0.0131], ["N", 0.4981, 0.335, 0.0154], ["N", 0.6645, 0.6652, 0.0146], ["N", 0.832, 0.0013, 0.0148], ["N", 0.6669, 0.1678, 0.0147], ["N", 0.8335, 0.5023, 0.0147], ["N", 0.9943, 0.8312, 0.0137], ["N", 0.9991, 0.335, 0.0137], ["Ga", 0.1671, 0.6672, 0.0543], ["Ga", 0.3327, 0.9993, 0.0553], ["Ga", 0.1658, 0.1671, 0.0554], ["Ga", 0.3322, 0.5004, 0.0538], ["Ga", 0.4998, 0.8335, 0.0548], ["Ga", 0.4995, 0.3341, 0.0562], ["Ga", 0.6666, 0.6663, 0.0555], ["Ga", 0.8332, 0.0002, 0.0556], ["Ga", 0.6671, 0.1659, 0.0558], ["Ga", 0.8344, 0.5011, 0.0559], ["Ga", 0.9995, 0.8331, 0.0552], ["Ga", 0.0002, 0.3334, 0.0549], ["N", 0.0, 0.5, 0.069], ["N", 0.1667, 0.8333, 0.069], ["N", 0.0, 0.0, 0.069], ["N", 0.1667, 0.3333, 0.069], ["N", 0.3333, 0.6667, 0.069], ["N", 0.3333, 0.1667, 0.069], ["N", 0.5, 0.5, 0.069], ["N", 0.6667, 0.8333, 0.069], ["N", 0.5, 0.0, 0.069], ["N", 0.6667, 0.3333, 0.069], ["N", 0.8333, 0.6667, 0.069], ["N", 0.8333, 0.1667, 0.069], ["Ga", 0.0, 0.5, 0.1106], ["Ga", 0.1667, 0.8333, 0.1106], ["Ga", 0.0, 0.0, 0.1106], ["Ga", 0.1667, 0.3333, 0.1106], ["Ga", 0.3333, 0.6667, 0.1106], ["Ga", 0.3333, 0.1667, 0.1106], ["Ga", 0.5, 0.5, 0.1106], ["Ga", 0.6667, 0.8333, 0.1106], ["Ga", 0.5, 0.0, 0.1106], ["Ga", 0.6667, 0.3333, 0.1106], ["Ga", 0.8333, 0.6667, 0.1106], ["Ga", 0.8333, 0.1667, 0.1106], ["N", 0.1667, 0.6667, 0.1243], ["N", 0.3333, 1.0, 0.1243], ["N", 0.1667, 0.1667, 0.1243], ["N", 0.3333, 0.5, 0.1243], ["N", 0.5, 0.8333, 0.1243], ["N", 0.5, 0.3333, 0.1243], ["N", 0.6667, 0.6667, 0.1243], ["N", 0.8333, 1.0, 0.1243], ["N", 0.6667, 0.1667, 0.1243], ["N", 0.8333, 0.5, 0.1243], ["N", 0.0, 0.8333, 0.1243], ["N", 1.0, 0.3333, 0.1243], ["Ga", 0.1667, 0.6667, 0.166], ["Ga", 0.3333, 1.0, 0.166], ["Ga", 0.1667, 0.1667, 0.166], ["Ga", 0.3333, 0.5, 0.166], ["Ga", 0.5, 0.8333, 0.166], ["Ga", 0.5, 0.3333, 0.166], ["Ga", 0.6667, 0.6667, 0.166], ["Ga", 0.8333, 1.0, 0.166], ["Ga", 0.6667, 0.1667, 0.166], ["Ga", 0.8333, 0.5, 0.166], ["Ga", 0.0, 0.8333, 0.166], ["Ga", 1.0, 0.3333, 0.166], ["N", 0.0, 0.5, 0.1796], ["N", 0.1667, 0.8333, 0.1796], ["N", 0.0, 0.0, 0.1796], ["N", 0.1667, 0.3333, 0.1796], ["N", 0.3333, 0.6667, 0.1796], ["N", 0.3333, 0.1667, 0.1796], ["N", 0.5, 0.5, 0.1796], ["N", 0.6667, 0.8333, 0.1796], ["N", 0.5, 0.0, 0.1796], ["N", 0.6667, 0.3333, 0.1796], ["N", 0.8333, 0.6667, 0.1796], ["N", 0.8333, 0.1667, 0.1796], ["Ga", 0.0, 0.5, 0.2213], ["Ga", 0.1667, 0.8333, 0.2213], ["Ga", 0.0, 0.0, 0.2213], ["Ga", 0.1667, 0.3333, 0.2213], ["Ga", 0.3333, 0.6667, 0.2213], ["Ga", 0.3333, 0.1667, 0.2213], ["Ga", 0.5, 0.5, 0.2213], ["Ga", 0.6667, 0.8333, 0.2213], ["Ga", 0.5, 0.0, 0.2213], ["Ga", 0.6667, 0.3333, 0.2213], ["Ga", 0.8333, 0.6667, 0.2213], ["Ga", 0.8333, 0.1667, 0.2213], ["N", 0.1667, 0.6667, 0.2349], ["N", 0.3333, 1.0, 0.2349], ["N", 0.1667, 0.1667, 0.2349], ["N", 0.3333, 0.5, 0.2349], ["N", 0.5, 0.8333, 0.2349], ["N", 0.5, 0.3333, 0.2349], ["N", 0.6667, 0.6667, 0.2349], ["N", 0.8333, 1.0, 0.2349], ["N", 0.6667, 0.1667, 0.2349], ["N", 0.8333, 0.5, 0.2349], ["N", 0.0, 0.8333, 0.2349], ["N", 1.0, 0.3333, 0.2349], ["H", 0.3333, 1.0, 0.2566], ["H", 0.1667, 0.1667, 0.2566], ["H", 0.3333, 0.5, 0.2566], ["H", 0.5, 0.8333, 0.2566], ["H", 0.6667, 0.6667, 0.2566], ["H", 0.6667, 0.1667, 0.2566], ["H", 0.8333, 0.5, 0.2566], ["H", 0.0, 0.8333, 0.2566], ["H", 1.0, 0.3333, 0.2566], ["O", 0.7158, 0.8804, 0.638], ["O", 0.8574, 0.1733, 0.638], ["O", 0.6596, 0.9587, 0.691], ["O", 0.9887, 0.4599, 0.636], ["O", 0.9502, 0.1295, 0.9096], ["O", 0.8247, 0.7984, 0.9182], ["Ta", 0.9373, 0.464, 0.7532], ["Ge", 0.4952, 0.1927, 0.952], ["O", 0.1745, 0.4894, 0.6736], ["Ta", 0.0661, 0.1619, 0.7132], ["O", 0.4567, 0.4382, 0.832], ["O", 0.8214, 0.6393, 0.9589], ["Ge", 0.0239, 0.3212, 0.8434], ["O", 0.3079, 0.653, 0.7251], ["O", 0.1291, 0.2942, 0.9596], ["O", 0.2968, 0.1429, 0.8089], ["O", 0.3711, 0.5297, 0.79], ["Ge", 0.8225, 0.4838, 0.9471], ["O", 0.1364, 0.7659, 0.8491], ["Ta", 0.4853, 0.2935, 0.8237], ["O", 0.3161, 0.1634, 0.6347], ["O", 0.4267, 0.1542, 0.855], ["O", 0.842, 0.2641, 0.7583], ["Ge", 0.8405, 0.8923, 0.7528], ["O", 0.0354, 0.7416, 0.9081], ["Ta", 0.4749, 0.911, 0.7895], ["O", 0.1464, 0.3491, 0.7258], ["O", 0.112, 0.0225, 0.9106], ["O", 0.0771, 0.4489, 0.7758], ["O", 0.65, 0.0728, 0.7912], ["Ge", 0.6251, 0.6098, 0.7103], ["O", 0.6629, 0.3438, 0.9635], ["O", 0.9817, 0.9986, 0.961], ["O", 0.5064, 0.0501, 0.9627], ["O", 0.6786, 0.8117, 0.9633], ["O", 0.4918, 0.2036, 0.915], ["O", 0.9259, 0.9863, 0.6931], ["O", 0.353, 0.708, 0.6359], ["O", 0.6904, 0.5383, 0.6869], ["O", 0.1321, 0.8917, 0.8037], ["Ta", 0.7918, 0.4086, 0.8714], ["Ge", 0.6239, 0.47, 0.7636], ["O", 0.1525, 0.309, 0.6354], ["O", 0.7956, 0.439, 0.9113], ["O", 0.6402, 0.6925, 0.8479], ["O", 0.6368, 0.5752, 0.9011], ["O", 0.5263, 0.4803, 0.736], ["Ge", 0.1753, 0.5046, 0.7096], ["O", 0.1857, 0.8432, 0.6365], ["O", 0.1325, 0.8621, 0.9615], ["O", 0.2652, 0.7116, 0.7965], ["O", 0.9641, 0.2221, 0.6836], ["O", 0.6812, 0.2034, 0.8766], ["Ge", 0.0232, 0.0683, 0.8819], ["Ta", 0.1403, 0.0661, 0.7801], ["O", 0.8778, 0.9114, 0.8692], ["Ta", 0.3452, 0.8556, 0.6516], ["Ta", 0.8437, 0.1299, 0.7832], ["O", 0.7489, 0.7474, 0.732], ["Ge", 0.1737, 0.163, 0.6485], ["O", 0.4938, 0.006, 0.635], ["O", 0.2981, 0.9435, 0.8814], ["O", 0.771, 0.9258, 0.7834], ["O", 0.3742, 0.8702, 0.6916], ["O", 0.8277, 0.6633, 0.6363], ["O", 0.3391, 0.7395, 0.9601], ["Ge", 0.1713, 0.7882, 0.7805], ["O", 0.663, 0.6113, 0.7879], ["O", 0.1848, 0.1413, 0.7438], ["O", 0.8919, 0.2303, 0.8182], ["O", 0.1345, 0.0318, 0.8567], ["O", 0.0117, 0.4982, 0.7174], ["O", 0.0359, 0.1392, 0.7928], ["O", 0.0062, 0.0274, 0.638], ["O", 0.8324, 0.1505, 0.9616], ["O", 0.078, 0.2241, 0.8617], ["Ge", 0.0283, 0.3489, 0.6544], ["O", 0.9922, 0.895, 0.7641], ["O", 0.5381, 0.3214, 0.7848], ["O", 0.3539, 0.2004, 0.9642], ["O", 0.3265, 0.9197, 0.7655], ["O", 0.5256, 0.6771, 0.6969], ["Ta", 0.016, 0.8703, 0.9339], ["O", 0.5255, 0.5166, 0.9612], ["Ta", 0.6299, 0.6669, 0.9373], ["Ta", 0.497, 0.0853, 0.8884], ["O", 0.6687, 0.3682, 0.8389], ["O", 0.9668, 0.4879, 0.9612], ["O", 0.4965, 0.6944, 0.9181], ["O", 0.0214, 0.655, 0.767], ["O", 0.6677, 0.3629, 0.6382], ["Ta", 0.2435, 0.9722, 0.84], ["O", 0.9024, 0.0726, 0.7424], ["O", 0.955, 0.4109, 0.8635], ["O", 0.198, 0.1834, 0.6851], ["O", 0.5249, 0.5173, 0.6373], ["O", 0.2528, 0.6825, 0.901], ["Ta", 0.4896, 0.8159, 0.712], ["O", 0.5214, 0.7865, 0.8091], ["O", 0.4061, 0.962, 0.8212], ["O", 0.8439, 0.6043, 0.8643], ["O", 0.533, 0.8728, 0.7493], ["Ge", 0.2197, 0.5338, 0.7974], ["Ta", 0.5403, 0.6271, 0.8128], ["Ge", 0.1678, 0.7611, 0.8853], ["O", 0.1767, 0.4678, 0.8318], ["Ge", 0.6765, 0.5184, 0.6492], ["O", 0.7694, 0.4699, 0.7508], ["Ta", 0.7694, 0.7145, 0.8766], ["Ge", 0.3943, 0.7687, 0.9252], ["O", 0.4964, 0.9415, 0.9099], ["Ta", 0.8151, 0.0155, 0.6654], ["Ge", 0.9764, 0.1535, 0.946]]}, "structure_after_r2scan": {"lattice_angstrom": [[9.567, 5.524, 0.0], [-9.567, 5.524, 0.0], [0.0, 0.0, 46.949]], "sites_fractional": [["Ga", 0.9983, 0.4955, 0.598], ["Ga", 0.1665, 0.8341, 0.5969], ["Ga", 0.9986, 0.0003, 0.5974], ["Ga", 0.1673, 0.3319, 0.5949], ["Ga", 0.3357, 0.6686, 0.5968], ["Ga", 0.337, 0.1674, 0.5956], ["Ga", 0.503, 0.501, 0.5986], ["Ga", 0.6718, 0.8351, 0.5988], ["Ga", 0.504, 0.0034, 0.5957], ["Ga", 0.669, 0.3368, 0.5991], ["Ga", 0.8349, 0.6669, 0.5979], ["Ga", 0.8356, 0.167, 0.598], ["N", 0.1658, 0.6652, 0.5843], ["N", 0.3348, 0.9993, 0.583], ["N", 0.1669, 0.1651, 0.5829], ["N", 0.3353, 0.5011, 0.5847], ["N", 0.5053, 0.835, 0.584], ["N", 0.5023, 0.3348, 0.5835], ["N", 0.6682, 0.6694, 0.584], ["N", 0.8347, 0.0016, 0.5837], ["N", 0.6711, 0.171, 0.5847], ["N", 0.8362, 0.5008, 0.5838], ["N", 0.0009, 0.8352, 0.5845], ["N", 0.0008, 0.331, 0.5831], ["Ga", 0.1659, 0.666, 0.5426], ["Ga", 0.3333, 0.9998, 0.5419], ["Ga", 0.1664, 0.1659, 0.5418], ["Ga", 0.3345, 0.5005, 0.5425], ["Ga", 0.5016, 0.8336, 0.5425], ["Ga", 0.501, 0.3341, 0.5425], ["Ga", 0.667, 0.6674, 0.5428], ["Ga", 0.8333, 0.0002, 0.5424], ["Ga", 0.6679, 0.1684, 0.5427], ["Ga", 0.8336, 0.5, 0.5427], ["Ga", 0.9996, 0.8333, 0.5426], ["Ga", 0.9995, 0.333, 0.542], ["N", 0.0, 0.5, 0.5287], ["N", 0.1667, 0.8333, 0.5287], ["N", 0.0, 0.0, 0.5287], ["N", 0.1667, 0.3333, 0.5287], ["N", 0.3333, 0.6667, 0.5287], ["N", 0.3333, 0.1667, 0.5287], ["N", 0.5, 0.5, 0.5287], ["N", 0.6667, 0.8333, 0.5287], ["N", 0.5, 0.0, 0.5287], ["N", 0.6667, 0.3333, 0.5287], ["N", 0.8333, 0.6667, 0.5287], ["N", 0.8333, 0.1667, 0.5287], ["Ga", 0.0, 0.5, 0.487], ["Ga", 0.1667, 0.8333, 0.487], ["Ga", 0.0, 0.0, 0.487], ["Ga", 0.1667, 0.3333, 0.487], ["Ga", 0.3333, 0.6667, 0.487], ["Ga", 0.3333, 0.1667, 0.487], ["Ga", 0.5, 0.5, 0.487], ["Ga", 0.6667, 0.8333, 0.487], ["Ga", 0.5, 0.0, 0.487], ["Ga", 0.6667, 0.3333, 0.487], ["Ga", 0.8333, 0.6667, 0.487], ["Ga", 0.8333, 0.1667, 0.487], ["N", 0.1667, 0.6667, 0.4733], ["N", 0.3333, 1.0, 0.4733], ["N", 0.1667, 0.1667, 0.4733], ["N", 0.3333, 0.5, 0.4733], ["N", 0.5, 0.8333, 0.4733], ["N", 0.5, 0.3333, 0.4733], ["N", 0.6667, 0.6667, 0.4733], ["N", 0.8333, 1.0, 0.4733], ["N", 0.6667, 0.1667, 0.4733], ["N", 0.8333, 0.5, 0.4733], ["N", 0.0, 0.8333, 0.4733], ["N", 1.0, 0.3333, 0.4733], ["Ga", 0.1667, 0.6667, 0.4317], ["Ga", 0.3333, 1.0, 0.4317], ["Ga", 0.1667, 0.1667, 0.4317], ["Ga", 0.3333, 0.5, 0.4317], ["Ga", 0.5, 0.8333, 0.4317], ["Ga", 0.5, 0.3333, 0.4317], ["Ga", 0.6667, 0.6667, 0.4317], ["Ga", 0.8333, 1.0, 0.4317], ["Ga", 0.6667, 0.1667, 0.4317], ["Ga", 0.8333, 0.5, 0.4317], ["Ga", 0.0, 0.8333, 0.4317], ["Ga", 1.0, 0.3333, 0.4317], ["N", 0.0, 0.5, 0.418], ["N", 0.1667, 0.8333, 0.418], ["N", 0.0, 0.0, 0.418], ["N", 0.1667, 0.3333, 0.418], ["N", 0.3333, 0.6667, 0.418], ["N", 0.3333, 0.1667, 0.418], ["N", 0.5, 0.5, 0.418], ["N", 0.6667, 0.8333, 0.418], ["N", 0.5, 0.0, 0.418], ["N", 0.6667, 0.3333, 0.418], ["N", 0.8333, 0.6667, 0.418], ["N", 0.8333, 0.1667, 0.418], ["Ga", 0.0, 0.5, 0.3763], ["Ga", 0.1667, 0.8333, 0.3763], ["Ga", 0.0, 0.0, 0.3763], ["Ga", 0.1667, 0.3333, 0.3763], ["Ga", 0.3333, 0.6667, 0.3763], ["Ga", 0.3333, 0.1667, 0.3763], ["Ga", 0.5, 0.5, 0.3763], ["Ga", 0.6667, 0.8333, 0.3763], ["Ga", 0.5, 0.0, 0.3763], ["Ga", 0.6667, 0.3333, 0.3763], ["Ga", 0.8333, 0.6667, 0.3763], ["Ga", 0.8333, 0.1667, 0.3763], ["N", 0.1667, 0.6667, 0.3627], ["N", 0.3333, 1.0, 0.3627], ["N", 0.1667, 0.1667, 0.3627], ["N", 0.3333, 0.5, 0.3627], ["N", 0.5, 0.8333, 0.3627], ["N", 0.5, 0.3333, 0.3627], ["N", 0.6667, 0.6667, 0.3627], ["N", 0.8333, 1.0, 0.3627], ["N", 0.6667, 0.1667, 0.3627], ["N", 0.8333, 0.5, 0.3627], ["N", 0.0, 0.8333, 0.3627], ["N", 1.0, 0.3333, 0.3627], ["H", 0.3333, 1.0, 0.341], ["H", 0.1667, 0.1667, 0.341], ["H", 0.3333, 0.5, 0.341], ["H", 0.5, 0.8333, 0.341], ["H", 0.6667, 0.6667, 0.341], ["H", 0.6667, 0.1667, 0.341], ["H", 0.8333, 0.5, 0.341], ["H", 0.0, 0.8333, 0.341], ["H", 1.0, 0.3333, 0.341], ["Ga", 0.9987, 0.4981, 0.0], ["Ga", 0.1635, 0.8339, 0.9992], ["Ga", 0.9962, 0.9981, 0.0014], ["Ga", 0.1606, 0.3286, 0.9976], ["Ga", 0.3349, 0.6733, 0.9975], ["Ga", 0.3289, 0.1661, 0.0021], ["Ga", 0.4988, 0.4982, 0.0001], ["Ga", 0.6676, 0.8337, 0.0009], ["Ga", 0.4985, 0.0015, 0.0005], ["Ga", 0.6661, 0.3336, 0.0046], ["Ga", 0.8288, 0.6626, 0.0007], ["Ga", 0.8315, 0.166, 0.9998], ["N", 0.1658, 0.6675, 0.0123], ["N", 0.3291, 0.9974, 0.0141], ["N", 0.1628, 0.1655, 0.014], ["N", 0.3295, 0.5004, 0.0108], ["N", 0.5007, 0.8355, 0.0132], ["N", 0.4985, 0.3338, 0.0152], ["N", 0.6652, 0.6645, 0.0144], ["N", 0.8317, 0.9999, 0.0145], ["N", 0.6671, 0.1667, 0.0146], ["N", 0.8336, 0.5008, 0.0146], ["N", 0.9946, 0.83, 0.0136], ["N", 0.999, 0.3334, 0.0136], ["Ga", 0.167, 0.6671, 0.0545], ["Ga", 0.3326, 0.9993, 0.0554], ["Ga", 0.166, 0.167, 0.0554], ["Ga", 0.332, 0.5, 0.0539], ["Ga", 0.5, 0.8334, 0.0549], ["Ga", 0.4994, 0.3339, 0.0562], ["Ga", 0.6667, 0.6664, 0.0555], ["Ga", 0.833, 0.0001, 0.0555], ["Ga", 0.6672, 0.1658, 0.0558], ["Ga", 0.8343, 0.501, 0.056], ["Ga", 0.9994, 0.833, 0.0553], ["Ga", 0.0001, 0.3332, 0.0549], ["N", 0.0, 0.5, 0.069], ["N", 0.1667, 0.8333, 0.069], ["N", 0.0, 0.0, 0.069], ["N", 0.1667, 0.3333, 0.069], ["N", 0.3333, 0.6667, 0.069], ["N", 0.3333, 0.1667, 0.069], ["N", 0.5, 0.5, 0.069], ["N", 0.6667, 0.8333, 0.069], ["N", 0.5, 0.0, 0.069], ["N", 0.6667, 0.3333, 0.069], ["N", 0.8333, 0.6667, 0.069], ["N", 0.8333, 0.1667, 0.069], ["Ga", 0.0, 0.5, 0.1106], ["Ga", 0.1667, 0.8333, 0.1106], ["Ga", 0.0, 0.0, 0.1106], ["Ga", 0.1667, 0.3333, 0.1106], ["Ga", 0.3333, 0.6667, 0.1106], ["Ga", 0.3333, 0.1667, 0.1106], ["Ga", 0.5, 0.5, 0.1106], ["Ga", 0.6667, 0.8333, 0.1106], ["Ga", 0.5, 0.0, 0.1106], ["Ga", 0.6667, 0.3333, 0.1106], ["Ga", 0.8333, 0.6667, 0.1106], ["Ga", 0.8333, 0.1667, 0.1106], ["N", 0.1667, 0.6667, 0.1243], ["N", 0.3333, 1.0, 0.1243], ["N", 0.1667, 0.1667, 0.1243], ["N", 0.3333, 0.5, 0.1243], ["N", 0.5, 0.8333, 0.1243], ["N", 0.5, 0.3333, 0.1243], ["N", 0.6667, 0.6667, 0.1243], ["N", 0.8333, 1.0, 0.1243], ["N", 0.6667, 0.1667, 0.1243], ["N", 0.8333, 0.5, 0.1243], ["N", 0.0, 0.8333, 0.1243], ["N", 1.0, 0.3333, 0.1243], ["Ga", 0.1667, 0.6667, 0.166], ["Ga", 0.3333, 1.0, 0.166], ["Ga", 0.1667, 0.1667, 0.166], ["Ga", 0.3333, 0.5, 0.166], ["Ga", 0.5, 0.8333, 0.166], ["Ga", 0.5, 0.3333, 0.166], ["Ga", 0.6667, 0.6667, 0.166], ["Ga", 0.8333, 1.0, 0.166], ["Ga", 0.6667, 0.1667, 0.166], ["Ga", 0.8333, 0.5, 0.166], ["Ga", 0.0, 0.8333, 0.166], ["Ga", 1.0, 0.3333, 0.166], ["N", 0.0, 0.5, 0.1796], ["N", 0.1667, 0.8333, 0.1796], ["N", 0.0, 0.0, 0.1796], ["N", 0.1667, 0.3333, 0.1796], ["N", 0.3333, 0.6667, 0.1796], ["N", 0.3333, 0.1667, 0.1796], ["N", 0.5, 0.5, 0.1796], ["N", 0.6667, 0.8333, 0.1796], ["N", 0.5, 0.0, 0.1796], ["N", 0.6667, 0.3333, 0.1796], ["N", 0.8333, 0.6667, 0.1796], ["N", 0.8333, 0.1667, 0.1796], ["Ga", 0.0, 0.5, 0.2213], ["Ga", 0.1667, 0.8333, 0.2213], ["Ga", 0.0, 0.0, 0.2213], ["Ga", 0.1667, 0.3333, 0.2213], ["Ga", 0.3333, 0.6667, 0.2213], ["Ga", 0.3333, 0.1667, 0.2213], ["Ga", 0.5, 0.5, 0.2213], ["Ga", 0.6667, 0.8333, 0.2213], ["Ga", 0.5, 0.0, 0.2213], ["Ga", 0.6667, 0.3333, 0.2213], ["Ga", 0.8333, 0.6667, 0.2213], ["Ga", 0.8333, 0.1667, 0.2213], ["N", 0.1667, 0.6667, 0.2349], ["N", 0.3333, 1.0, 0.2349], ["N", 0.1667, 0.1667, 0.2349], ["N", 0.3333, 0.5, 0.2349], ["N", 0.5, 0.8333, 0.2349], ["N", 0.5, 0.3333, 0.2349], ["N", 0.6667, 0.6667, 0.2349], ["N", 0.8333, 1.0, 0.2349], ["N", 0.6667, 0.1667, 0.2349], ["N", 0.8333, 0.5, 0.2349], ["N", 0.0, 0.8333, 0.2349], ["N", 1.0, 0.3333, 0.2349], ["H", 0.3333, 1.0, 0.2566], ["H", 0.1667, 0.1667, 0.2566], ["H", 0.3333, 0.5, 0.2566], ["H", 0.5, 0.8333, 0.2566], ["H", 0.6667, 0.6667, 0.2566], ["H", 0.6667, 0.1667, 0.2566], ["H", 0.8333, 0.5, 0.2566], ["H", 0.0, 0.8333, 0.2566], ["H", 1.0, 0.3333, 0.2566], ["O", 0.7145, 0.8756, 0.6375], ["O", 0.8553, 0.1682, 0.6381], ["O", 0.6569, 0.9504, 0.6907], ["O", 0.9877, 0.4538, 0.6359], ["O", 0.9507, 0.1212, 0.9097], ["O", 0.8255, 0.7952, 0.9186], ["Ta", 0.9382, 0.4469, 0.7543], ["Ge", 0.4961, 0.1879, 0.952], ["O", 0.1693, 0.4795, 0.674], ["Ta", 0.0632, 0.1474, 0.7129], ["O", 0.4611, 0.43, 0.832], ["O", 0.8205, 0.6341, 0.9587], ["Ge", 0.0269, 0.309, 0.8431], ["O", 0.3095, 0.6392, 0.7251], ["O", 0.1291, 0.2908, 0.9594], ["O", 0.2994, 0.1312, 0.8095], ["O", 0.3796, 0.5217, 0.7897], ["Ge", 0.8234, 0.4792, 0.9468], ["O", 0.14, 0.7565, 0.8498], ["Ta", 0.4862, 0.2826, 0.8241], ["O", 0.3162, 0.1614, 0.6343], ["O", 0.4306, 0.1441, 0.8555], ["O", 0.8487, 0.2468, 0.7588], ["Ge", 0.8441, 0.8738, 0.7532], ["O", 0.029, 0.7374, 0.9072], ["Ta", 0.4725, 0.8955, 0.7898], ["O", 0.1445, 0.3349, 0.7257], ["O", 0.1164, 0.0187, 0.911], ["O", 0.0866, 0.4365, 0.7747], ["O", 0.6512, 0.0549, 0.7911], ["Ge", 0.6257, 0.5981, 0.7106], ["O", 0.6635, 0.3396, 0.9632], ["O", 0.9813, 0.9947, 0.9611], ["O", 0.5059, 0.0445, 0.9626], ["O", 0.6744, 0.8072, 0.9627], ["O", 0.4957, 0.1975, 0.9149], ["O", 0.9234, 0.9756, 0.6925], ["O", 0.3481, 0.703, 0.6359], ["O", 0.6851, 0.5233, 0.6867], ["O", 0.1322, 0.8791, 0.805], ["Ta", 0.794, 0.397, 0.8712], ["Ge", 0.6259, 0.457, 0.7639], ["O", 0.1502, 0.3031, 0.6354], ["O", 0.8007, 0.431, 0.9112], ["O", 0.6496, 0.6846, 0.8479], ["O", 0.6442, 0.569, 0.9016], ["O", 0.5284, 0.4689, 0.7365], ["Ge", 0.1737, 0.4915, 0.7102], ["O", 0.1851, 0.8417, 0.6365], ["O", 0.1323, 0.8542, 0.9613], ["O", 0.266, 0.6975, 0.7975], ["O", 0.9619, 0.2108, 0.6837], ["O", 0.6842, 0.1924, 0.8769], ["Ge", 0.0269, 0.0607, 0.8824], ["Ta", 0.1454, 0.0511, 0.7796], ["O", 0.8836, 0.9032, 0.8693], ["Ta", 0.3422, 0.8502, 0.6519], ["Ta", 0.8431, 0.1089, 0.7835], ["O", 0.7584, 0.7304, 0.7318], ["Ge", 0.1724, 0.1575, 0.6482], ["O", 0.4917, 0.9986, 0.6352], ["O", 0.3003, 0.9346, 0.8822], ["O", 0.7724, 0.9035, 0.7839], ["O", 0.3717, 0.8591, 0.6921], ["O", 0.8239, 0.6569, 0.6364], ["O", 0.3421, 0.7322, 0.9603], ["Ge", 0.1665, 0.7707, 0.7824], ["O", 0.6682, 0.5988, 0.7881], ["O", 0.1833, 0.1259, 0.7432], ["O", 0.8957, 0.2135, 0.8182], ["O", 0.1377, 0.0233, 0.8572], ["O", 0.0129, 0.4893, 0.7186], ["O", 0.0377, 0.1195, 0.7925], ["O", 0.0054, 0.0227, 0.6376], ["O", 0.832, 0.1485, 0.9612], ["O", 0.0828, 0.2165, 0.8625], ["Ge", 0.024, 0.3405, 0.6545], ["O", 0.9985, 0.8793, 0.7637], ["O", 0.5362, 0.3084, 0.7851], ["O", 0.3533, 0.1945, 0.9637], ["O", 0.3187, 0.9011, 0.766], ["O", 0.5312, 0.6714, 0.6975], ["Ta", 0.016, 0.8675, 0.9344], ["O", 0.5263, 0.5124, 0.9614], ["Ta", 0.6304, 0.6613, 0.9374], ["Ta", 0.5003, 0.0755, 0.8891], ["O", 0.6713, 0.3565, 0.8387], ["O", 0.9679, 0.4851, 0.9612], ["O", 0.4955, 0.6833, 0.9169], ["O", 0.0145, 0.6334, 0.7704], ["O", 0.6662, 0.3559, 0.6376], ["Ta", 0.2466, 0.9631, 0.8409], ["O", 0.9003, 0.0525, 0.7427], ["O", 0.9568, 0.3998, 0.8623], ["O", 0.1964, 0.1736, 0.6849], ["O", 0.522, 0.5101, 0.6372], ["O", 0.2478, 0.6724, 0.9025], ["Ta", 0.4876, 0.8061, 0.7122], ["O", 0.5219, 0.7753, 0.81], ["O", 0.4072, 0.9526, 0.8211], ["O", 0.8466, 0.5929, 0.8636], ["O", 0.5299, 0.8616, 0.7497], ["Ge", 0.2259, 0.521, 0.7971], ["Ta", 0.5479, 0.6189, 0.8131], ["Ge", 0.1663, 0.7533, 0.8863], ["O", 0.1805, 0.4525, 0.8311], ["Ge", 0.673, 0.5099, 0.649], ["O", 0.7673, 0.448, 0.7515], ["Ta", 0.7777, 0.7066, 0.877], ["Ge", 0.3945, 0.7582, 0.9254], ["O", 0.4982, 0.931, 0.9105], ["Ta", 0.8124, 0.0082, 0.6653], ["Ge", 0.976, 0.1502, 0.9459]]}, "definitions": "The barrier for holes is the channel's valence edge less the insulator's, and that for electrons is the insulator's conduction edge less the channel's. By our own rule, the glass's valence edge passes over one filled level for every 20 anions, which in oxides usually puts it 0.2 to 0.7 eV under the highest, and with nitrogen can put it further. Its conduction edge passes over up to as many empty levels that are spread over fewer than ten atoms.", "run_times": ["r²SCAN and HSE06 on the channel's crystal (4 atoms): 11 s on 16 vCPUs (Intel Xeon).", "melt, quench and vibrations of the glass with PET-MAD, 6 runs (104 atoms): 2,083 to 2,254 s each on 4 vCPUs (AMD EPYC).", "r²SCAN relaxation of the glass in the DFT code, 6 runs (104 atoms): 156 to 1,776 s each on 16 vCPUs (AMD EPYC, Intel Xeon).", "levels of the glass in the DFT code, once with HSE06 and twice with dielectric-dependent PBE0, 6 runs (104 atoms): 282 to 1,200 s each on 16 vCPUs (AMD EPYC, Intel Xeon).", "melt and quench of the insulator on the channel with PET-MAD, 10 runs (281 atoms): 874 to 1,726 s each on 16 vCPUs (AMD EPYC, Intel Xeon).", "r²SCAN relaxation of the stack in the DFT code, 10 runs (371 atoms): 359 to 743 s each on 16 vCPUs (AMD EPYC, Intel Xeon)."]}